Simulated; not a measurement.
{"formula": "VMnFe6", "space_group": "Pm-3", "property": "electric field gradients and quadrupole couplings", "method": {"name": "r²SCAN", "program": "dft", "known_error": "In our tests on 74 crystals, none a known magnet or with a U, 83 quadrupole couplings lay typically 10% from the measured ones, but small ones can be far off, and in four salts with nearly degenerate d orbitals Fe's Mössbauer splittings were mostly 1.6 to 3 times too large."}, "notes": ["The gradients are for atoms at rest. Vzz is the tensor's principal value of largest size.", "The gradients are those of the magnetic state, whose order, uneven filling of the orbitals or slight distortion can give a site a gradient or an asymmetry that the structure's symmetry forbids. Where it makes a site's atoms differ, the largest is given.", "The remaining notes are on the crystal's structure and ground state.", "r²SCAN puts the magnetic metals Cr, Fe and Co too low in energy beside many of their compounds, so one that has been made can seem unstable, most of all where that element is among its competing phases.", "r²SCAN can give a metal moments that are too large, or that the real one lacks, and can choose the wrong order."], "structure": {"cell": {"a": 4.608}, "sites": [["V", "1a", 0, 0, 0], ["Mn", "1b", 0.5, 0.5, 0.5], ["Fe", "6f", 0.2509, 0, 0.5]], "relaxed_in": "r²SCAN", "starting_structure": "a calculated one from the Alexandria database"}, "values": {"sites": {"V": {"Vzz_1e21_V_per_m2": 0.0}, "Mn": {"Vzz_1e21_V_per_m2": 0.0}, "Fe": {"Vzz_1e21_V_per_m2": -4.28, "asymmetry": 0.69, "Vzz_axis": "along ⟨100⟩ (towards a neighbouring Fe)"}}}, "ground_state": {"method": "r²SCAN", "program": "dft", "energy_above_hull_meV_per_atom": 118, "magnetic_order": "ferrimagnetic"}, "notes_on_the_results": {"notes": ["By Löwdin's projections, Fe's d orbitals hold 6.72 electrons, and dxy + dx²−y² − (dxz + dyz)/2 − dz² is −0.18, with z along the axis of Vzz. These counts move charge from anions to cations, so they compare only between sites with like neighbours, and to about 0.03 electron. A positive imbalance makes Vzz more positive, but uneven p orbitals, which aren't counted, often outweigh it."]}, "run_times": {"this_property": ["r²SCAN single point with electric field gradients, 2 runs (8 atoms, spin-polarised): 25 s (2,000 k-points) and 50 s (4,394 k-points) on 16 vCPUs (AMD EPYC).", "r²SCAN single point (8 atoms, 1,024 k-points, spin-polarised): 51 s on 4 vCPUs (AMD EPYC).", "Together these used 23 vCPU-minutes."]}}